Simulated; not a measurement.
{"formula": "MgNiP4O12", "space_group": "C2/c", "property": "dielectric response", "method": {"name": "r²SCAN+U (U = 2.4 eV on Ni) finite displacements for the vibrations and the Born charges, by forces and Berry phases, and HSE06 perturbation theory for the electronic permittivity, at 0 K, in its magnetic order", "program": "dft", "known_error": "In our tests of this method on magnetic insulators in which HSE06 gave a value, most of them with a U, the electronic permittivity was typically 5% from the measured one (12 crystals, whose mean errors reached 10%), and the static one typically 7% (15, many measured at room temperature, whose mean errors reached 21%)."}, "notes": ["Perturbation theory here doesn't take r²SCAN with spin, so the electronic permittivity is HSE06's, on the same structure.", "The indices and the reflectance, at normal incidence, hold well below the gap and above the vibrations, and the polarisability is by Clausius and Mossotti's relation. A single permittivity is a mean over directions, and the single index and the reflectance follow from the mean electronic permittivity. The principal indices are listed lowest first, and the birefringence is their spread.", "Tensors have x along a and y in the plane of a and b, and a Born tensor is that of the atom at its site's listed position, with a row for each direction of the field. An element's sites are numbered in the structure's order.", "The listed frequencies are harmonic, at Γ and transverse, with each degenerate set given once. Stability away from Γ wasn't calculated.", "The remaining notes are on the crystal's structure and ground state.", "In our tests on oxides of divalent Mn or Ni, the gap in r²SCAN with a U was mostly too narrow, by up to 1.8 eV.", "r²SCAN+U can choose the wrong magnetic order, or give one to a crystal that really has none."], "values": {"static_permittivity": 5.36, "electronic_permittivity": 2.57, "ionic_permittivity": 2.79, "refractive_index": 1.6, "principal_refractive_indices": [1.592, 1.606, 1.61], "birefringence": 0.018, "reflectance_below_the_gap": 0.054, "electronic_polarisability_Å3_per_formula_unit": 17.2, "static_permittivity_tensor": [[5.41, 0, 0.56], [0, 5.48, 0], [0.56, 0, 5.2]], "electronic_permittivity_tensor": [[2.54, 0, 0.01], [0, 2.59, 0], [0.01, 0, 2.57]], "born_charges_e": [{"site": "Mg", "mean": 2.39, "tensor": [[2.36, 0, -0.1], [0, 2.42, 0], [0.06, 0, 2.4]]}, {"site": "Ni", "mean": 2.23, "tensor": [[2.25, 0.07, -0.23], [-0.02, 2.13, 0.01], [-0.29, 0.29, 2.32]]}, {"site": "P1", "mean": 3.54, "tensor": [[3.47, 0.21, 0.1], [-0.34, 3.79, 0.13], [0.35, -0.21, 3.36]]}, {"site": "P2", "mean": 3.58, "tensor": [[3.37, -0.57, 0.44], [-0.01, 3.69, 0.23], [0.24, 0.25, 3.68]]}, {"site": "O1", "mean": -1.46, "tensor": [[-1.2, -0.38, 0.26], [-0.29, -1.83, 0.47], [0.15, 0.47, -1.35]]}, {"site": "O2", "mean": -1.55, "tensor": [[-2.03, -0.06, 0.3], [-0.32, -1.21, 0.32], [0.23, 0.15, -1.42]]}, {"site": "O3", "mean": -1.67, "tensor": [[-1.5, 0.68, -0.52], [0.75, -2.0, 0.81], [-0.55, 0.8, -1.52]]}, {"site": "O4", "mean": -1.67, "tensor": [[-1.41, 0.63, -0.62], [0.49, -1.83, 0.83], [-0.57, 0.85, -1.78]]}, {"site": "O5", "mean": -1.61, "tensor": [[-1.98, -0.6, 0.09], [-0.48, -1.52, 0.38], [0, 0.29, -1.32]]}, {"site": "O6", "mean": -1.47, "tensor": [[-1.02, 0.17, 0.11], [0.2, -1.37, -0.66], [0.25, -0.68, -2.02]]}], "infrared_active_frequencies_cm-1": [104, 113, 134, 150, 153, 170, 196, 199, 201, 209, 224, 230, 236, 248, 253, 290, 295, 296, 301, 324, 336, 342, 349, 352, 379, 386, 407, 416, 459, 468, 498, 501, 517, 538, 551, 566, 578, 589, 709, 711, 736, 738, 1001, 1012, 1022, 1035, 1088, 1104, 1112, 1113, 1284, 1286, 1301, 1337], "permittivity_that_each_adds": [0.04, 0.0, 0.0, 0.03, 0.02, 0.04, 0.07, 0.0, 0.0, 0.01, 0.04, 0.0, 0.13, 0.02, 0.03, 0.27, 0.0, 0.22, 0.12, 0.15, 0.07, 0.12, 0.03, 0.01, 0.06, 0.11, 0.02, 0.02, 0.02, 0.0, 0.2, 0.17, 0.07, 0.0, 0.05, 0.01, 0.02, 0.0, 0.03, 0.0, 0.03, 0.01, 0.18, 0.04, 0.02, 0.11, 0.06, 0.0, 0.0, 0.0, 0.01, 0.04, 0.06, 0.03], "other_optical_frequencies_cm-1": [85, 99, 104, 112, 144, 175, 178, 196, 206, 213, 222, 241, 247, 253, 293, 307, 310, 326, 332, 350, 361, 390, 394, 416, 416, 439, 451, 453, 456, 504, 543, 570, 574, 596, 605, 663, 679, 790, 815, 917, 917, 1047, 1051, 1066, 1079, 1138, 1155, 1279, 1299, 1329, 1342], "highest_polar_longitudinal_frequency_cm-1": 1378}, "structure": {"cell": {"a": 11.687, "b": 8.248, "c": 9.934, "beta": 118.73}, "sites": [["Mg", "4e", 0, 0.554, 0.25], ["Ni", "4c", 0.25, 0.25, 0], ["P", "8f", 0.0093, 0.2382, 0.4774], ["P", "8f", 0.197, 0.0091, 0.6973], ["O", "8f", 0.0293, 0.3811, 0.4035], ["O", "8f", 0.049, 0.2581, 0.9169], ["O", "8f", 0.0745, 0.1064, 0.1507], ["O", "8f", 0.1458, 0.1469, 0.5682], ["O", "8f", 0.2009, 0.4175, 0.8233], ["O", "8f", 0.2341, 0.076, 0.8499]], "relaxed_in": "r²SCAN+U (U = 2.4 eV on Ni)", "starting_structure": "a calculated one from the Materials Project"}, "ground_state": {"method": "r²SCAN+U", "program": "dft", "energy_above_hull_meV_per_atom": 0, "magnetic_order": "antiferromagnetic"}, "notes_on_the_results": {"notes": ["Of the 2.79 that the ions add to the mean permittivity, 0.27 comes from the vibration at 290 cm⁻¹ (kinetic energy 53% O, 22% Mg and 19% Ni). The lowest vibration that adds 0.1 or more is at 236 cm⁻¹ (58% Ni and 35% O), and adds 0.13. The polar vibrations' mean frequency, weighted by what each adds and taken over inverse squares, is 352 cm⁻¹. That leaves out those under 170 cm⁻¹, which together add only 0.09.", "The lowest optical vibration's kinetic energy is 88% O and 12% P, and the highest one's 59% O and 41% P.", "The structure's symmetry forbids piezoelectricity.", "For comparison, the crystal was relaxed again and calculated wholly in PBEsol, with a U of 6.2 eV on Ni. Its volume there is 0.9% larger. Its gap on the k-mesh is then 4.53 eV. That gives a mean electronic permittivity of 2.76 and a static one of 5.73, with the lowest vibration at 81 cm⁻¹. That relaxation, and any run in PBEsol with phonons or Berry phases, count in this record's times, but not in its values."]}, "run_times": {"this_property": ["r²SCAN+U finite-difference Γ-point phonons with their ground state (36 atoms, 30 k-points, spin-polarised): 31 min on 16 vCPUs (AMD EPYC).", "r²SCAN+U single point with Berry-phase polarisation, 55 runs (36 atoms, 4×4×4 k-mesh, spin-polarised): 36 to 89 s each on 16 vCPUs (AMD EPYC), summing to 50 min.", "HSE06 single point (36 atoms, 9 k-points, spin-polarised): 38 s on 16 vCPUs (AMD EPYC).", "HSE06 DFPT permittivity and Born charges with their ground state (36 atoms, 9 k-points, further k-points of its own for the field's response, spin-polarised): 5.1 min on 32 vCPUs (AMD EPYC).", "PBEsol+U single point, 2 runs (36 atoms, spin-polarised): 14 s (30 k-points) and 33 s (100 k-points) on 16 vCPUs (AMD EPYC).", "PBEsol+U relaxation (36 atoms, 30 k-points, spin-polarised, 6 steps): 26 s on 16 vCPUs (AMD EPYC).", "PBEsol+U single point with band energies, 2 runs (36 atoms, 100 k-points, spin-polarised): 56 s (bands at 122 k-points) and 64 s (bands at 85 k-points) on 16 vCPUs (AMD EPYC).", "PBEsol+U DFPT Γ-point phonons, permittivity and Born charges with their ground state (36 atoms, 30 k-points, further k-points of its own for the field's response, spin-polarised): 4.6 min on 16 vCPUs (AMD EPYC).", "Together these used 27 vCPU-hours."]}}